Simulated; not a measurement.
{"film": "amorphous In–Ga–Zn oxide (In:Ga:Zn = 1:4:1)", "defect": "an oxygen vacancy", "series": "Oxygen vacancies in amorphous In–Ga–Zn oxide (In:Ga:Zn = 1:4:1), from site to site", "method": "Plane-wave PAW DFT in our DFT code, at the one k-point (¼, ¼, ¼) and at the film's own fixed lattice. r²SCAN found the structures, with the middle of a smooth cutoff at 330 eV in the searches and then at 540 eV. HSE06, DD-PBE0 and HISS are single points at those structures, at 510 eV. DD-PBE0 has 1/ε∞ = 0.294 of exact exchange, by the film's calculated ε∞, and HISS is a double range-separated hybrid. An even number of electrons was relaxed without spin, and then tested for a lower magnetic state in r²SCAN, but in the hybrids only at saddles with a narrow gap. \"HSE06, relaxed\" is no single point, but has each structure converged again in HSE06. At each charge DFT relaxed starting structures about the site, and for a full shell that stayed there a learned potential proposed more. The lowest form at the site was taken, which needn't be the lowest in the cell. Where hops were searched, it then settled, step by step, into any lower minimum that it reaches with its electrons kept, either over less than 0.2 eV or, if that minimum is no hop away, by a way no higher than its lowest hop. Values are for the settled form unless they say otherwise. A vacancy lies at that O site of the perfect film which is left over when all O are matched to those by the least movement, so it can move while trapped electrons stay on some of the same metals. An ionised one often settles at another site, and its main level then includes that move. Annealing, which wasn't done, would let an ionised one find lower sites and the glass close up further about it, and so raise its levels. A formation energy has the Fermi level at the conduction edge, counts O from ½O₂ and H from ½H₂ at rest, and has Kumagai and Oba's correction for a charge's images. A level (q/q′) is the Fermi level at which those charges tie. Levels are counted from the same method's conduction edge in the perfect cell, with its atoms at rest, so a negative one is in the gap and a positive one in the band. That edge is at Γ, from a 2×2×2 mesh. Electrons that spread over more than a quarter of the atoms are the band's, and give no value. Atoms' shares and charges, lengths and harmonic wavenumbers are r²SCAN's. A free energy adds the ideal gas and three modes for each atom that comes or goes, and no other change in the film's vibrations or edges. To see whether the glass itself had relaxed, each full shell's form was undone, with any missing O put back in the best of up to 25 holes. A form one hop away wasn't, and may include such a gain. It's the end of one of the lowest few hops, and others may end lower. In, Ga and Zn count as bonded to O within 2.65, 2.35 and 2.5 Å, and to H within 2.45, 2.2 and 2.25. A bond to O is broken or made if it passes that by 0.15 Å on both sides. Coordinates are in Å from the O, the vacant site, the H or the middle of two H.", "film's_making": "The film is modelled by 8 cubic, periodic and stoichiometric cells of 174 atoms, with no surface and no hydrogen of their own. A learned potential cooled each from a melt, at 10 K/ps from 1,900 to 700 K, at no pressure. r²SCAN relaxed the cells to zero pressure, though a cube keeps a shear stress of about 1 GPa, and aged them: it put a vacancy (neutral, and +2) or a proton at each O, or a hydride beside each metal atom, relaxed, undid that and relaxed again, and kept any form that was over 0.04 eV lower with no O–O or metal–metal bond. A wider search can still find lower ones. A sputtered or ALD film isn't made so, and its structure may differ.", "known_errors": "At 34 sites r²SCAN's search was repeated with twice the effort and another seed. Of their 60 forms, 49 kept their energy within 0.05 eV. Seven came out lower, by up to 0.4 eV (about 30% of r²SCAN's gap), and four higher, by up to 0.75. Forms in five compositions were relaxed again in cells eight times as large, in r²SCAN at the lower cutoff and with no new search. Some bare vacancies then gave their electrons to the band, and fell by 0.4 to 1.5 eV (30% of r²SCAN's gap or more), so the small cell can hold forms that a film wouldn't. They were all three neutral ones whose filled level lay within 0.3 eV of the conduction edge, three of 13 from there to 0.7, and seven of nine at +1 within 0.6, but none of 13 deeper forms. With electrons kept at the defect, 39 levels moved by 0.05 eV (root mean square; 4% of that gap), and 81 formation energies by 0.06, but 20 others, in which more than five atoms move over 0.5 Å, by 0.18 (15%). At the same structures, 16 r²SCAN levels differed in VASP by 0.04 eV, and 40 formation energies by 0.07 (root mean squares; 3 and 5% of the gap). From each method's conduction edge, 29 levels lay on average 0.57 eV higher in r²SCAN than in the RPA with G₀W₀'s edge, and 0.40 higher in HSE06 (19 and 14% of G₀W₀'s gap). DD-PBE0's and HISS's differed from the RPA's by 2 and 5% of it (root mean squares), though their gaps are 17% wider. Where the ionised vacancy barely stays at its site, how far it settles depends on the search. ", "lab_check": "We found no measured thermodynamic level or formation energy of this defect in an amorphous film, so those and their trends with composition are unchecked. In crystalline ZnO, each method makes the vacancy deep, with no stable +1 charge, as is observed. Its filled level's depth there was 32% (1.0 eV) less than its absorption peak's energy in HSE06, which misses our bar of 0.8 eV, and 9 to 11% less in DD-PBE0 and HISS. With no bar set, 53 neutral vacancies' filled levels in amorphous InGaZnO₄ were compared with the mean optical depths of states in two sorts of transistor, which were put down to vacancies only by comparison with DFT. On average HSE06's were 17 and 31% too shallow, DD-PBE0's 36 and 13% too deep, and HISS's within 15%. HSE06's gap of amorphous InGaZnO₄ is 21% under measured ones, and DD-PBE0's and HISS's are 8 to 9% over.", "cell": {"atoms": "In12 Ga48 Zn12 O102", "side_Å": 12.95, "film's_density_g/cm³": 5.53}, "site": "cell 3, site 129 (InGa3), an O that was chosen at random, apart from its cell's others", "that_O_in_the_perfect_film": {"its_metals_(and_how_many_O_each_has)": "Ga at 1.82 Å (4 O), Ga at 2.03 Å (6 O), Ga at 2.18 Å (5 O), In at 2.34 Å (6 O)", "Bader_charge_e": -1.32, "electron's_potential_energy_over_the_mean_at_O_eV": -0.21, "atoms_within_3.5_Å_xyz": "O 0.00 0.00 0.00; Ga 0.95 -0.09 1.55; Ga -1.12 -1.48 -0.82; Ga -1.67 1.39 -0.11; In 1.26 0.21 -1.97; O -2.21 0.12 -1.34; O 1.99 1.77 -0.73; O -1.94 -1.81 0.84; O -0.27 -1.13 -2.56; O -0.67 2.65 -1.04; O -2.05 1.35 1.72; O 2.45 -1.39 -1.05; O 0.15 -3.05 -0.44; O 0.15 -1.15 2.90; O 2.80 0.09 1.50; O 0.91 1.37 2.72; Ga 0.86 3.10 -0.10"}, "cell's_gap_eV": {"r²SCAN": 1.98, "HSE06": 3.14, "DD-PBE0": 4.28, "HISS": 4.07, "HSE06, relaxed": 3.17}, "calculated_static_permittivity_in_the_correction": 11.9, "charges": [{"charge": "+2", "starting_structures": "29, of which 4 went to another place or bonding", "has_settled_at_another_O_site": {"its_metals_(and_how_many_O_each_has)": "Ga at 1.84 Å (4 O), Ga at 1.87 Å (4 O), Ga at 2.04 Å (6 O)", "Bader_charge_e": -1.33, "electron's_potential_energy_over_the_mean_at_O_eV": 0.09}, "from_the_chosen_site_Å": 3.08, "film's_change": {"furthest_move": "O by 3.21 Å", "move_over_0.5_Å": "5 O, 2 Ga and 1 Zn", "bonds_broken": "1 In–O and 4 Ga–O", "bonds_made": "1 In–O, 4 Ga–O and 1 Zn–O"}, "atoms_within_3.5_Å_xyz": "Ga 1.49 -0.01 -0.67; O -0.03 1.14 -1.33; Ga -1.47 1.80 -0.27; O -1.78 -1.56 0.40; O 1.91 -1.39 0.56; O -2.06 1.13 1.33; O 2.37 1.61 -0.45; Ga -1.06 -2.61 -0.97; O -0.94 -1.53 -2.44; O 1.88 -0.67 -2.31; O -2.69 0.77 -1.31; O -0.18 3.15 0.55; Ga -1.11 -2.25 2.00; Ga -1.29 0.68 2.98; O 0.70 -3.07 -1.21; In -1.51 0.39 -3.00; Ga -3.32 -0.69 -0.46; O -0.61 -1.00 3.23", "formation_energy_eV": {"r²SCAN": 4.1, "HSE06": 4.4, "DD-PBE0": 5.43, "HISS": 5.55, "HSE06, relaxed": 4.45}, "of_which_the_images'_correction_in_r²SCAN_eV": 0.35, "formation_energy_at_the_chosen_site,_before_it_settles_eV": {"r²SCAN": 4.39, "HSE06": 4.58, "DD-PBE0": 5.6, "HISS": 5.69, "HSE06, relaxed": 4.62}}, {"charge": "+1", "starting_structures": "3, of which 2 gave electrons to the conduction band", "trapped_electrons": {"of_the_highest_filled_level": "Ga with 3 O has 41% (and gains 0.56 e)"}, "film's_change": {"furthest_move": "O by 0.43 Å"}, "trapped_electrons'_Kohn–Sham_level_eV": {"r²SCAN": -1.23, "HSE06": -1.87, "DD-PBE0": -2.9, "HISS": -2.55, "HSE06, relaxed": -1.87}, "formation_energy_eV": {"r²SCAN": 4.59, "HSE06": 4.66, "DD-PBE0": 5.2, "HISS": 5.35, "HSE06, relaxed": 4.68}, "of_which_the_images'_correction_in_r²SCAN_eV": 0.12}, {"charge": "0", "starting_structures": "30, of which 7 gave electrons to the conduction band", "trapped_electrons": {"of_the_highest_filled_level": "Ga with 3 O has 38% (and gains 0.99 e), Ga with 5 O has 6% (and gains 0.13 e)", "closest_of_those_metals": "Ga–Ga at 3.11 Å, against 3.43 in the perfect film"}, "film's_change": {"furthest_move": "O by 0.30 Å"}, "atoms_within_3.5_Å_xyz": "Ga 0.80 -0.12 1.32; Ga -1.03 -1.53 -0.76; O -1.95 0.16 -1.20; Ga -1.83 1.57 -0.07; In 1.36 0.16 -2.07; O 1.90 1.67 -0.71; O -0.20 -1.16 -2.49; O -1.90 -1.82 0.87; O -0.72 2.70 -1.03; O -2.11 1.38 1.74; O 2.50 -1.42 -1.11; O 0.85 1.33 2.65; O 0.18 -3.09 -0.42; O 2.79 0.12 1.46; O 0.16 -1.17 2.94; Ga 0.84 3.08 -0.10; Ga -1.54 0.51 -3.01", "trapped_electrons'_Kohn–Sham_level_eV": {"r²SCAN": -0.86, "HSE06": -1.44, "DD-PBE0": -2.42, "HISS": -1.95, "HSE06, relaxed": -1.48}, "formation_energy_eV": {"r²SCAN": 4.19, "HSE06": 3.96, "DD-PBE0": 4.05, "HISS": 4.37, "HSE06, relaxed": 3.96}, "a_lower_form_one_hop_away": {"hop": "the vacancy moves", "barrier_in_r²SCAN_eV": 1.57, "formation_energy_eV": {"r²SCAN": 3.5, "HSE06": 3.36, "DD-PBE0": 3.44, "HISS": 3.74, "HSE06, relaxed": 3.35}}}], "level_(+2/0)_from_the_conduction_edge_eV": {"r²SCAN": 0.04, "HSE06": -0.22, "DD-PBE0": -0.69, "HISS": -0.59, "HSE06, relaxed": -0.24}, "that_level_with_the_lower_forms_one_hop_away_eV": {"r²SCAN": -0.3, "HSE06": -0.52, "DD-PBE0": -0.99, "HISS": -0.91, "HSE06, relaxed": -0.55}, "stable_charge_at_the_conduction_edge,_before_any_hop": {"r²SCAN": "+2", "HSE06": "0", "DD-PBE0": "0", "HISS": "0", "HSE06, relaxed": "0"}, "those_methods_agree_on_it": false, "levels_with_every_charge_at_the_chosen_site_eV": {"(+2/0)": {"r²SCAN": -0.1, "HSE06": -0.31, "DD-PBE0": -0.78, "HISS": -0.66, "HSE06, relaxed": -0.33}, "(+2/+1)": {"r²SCAN": 0.21, "HSE06": 0.08, "DD-PBE0": -0.4, "HISS": -0.34, "HSE06, relaxed": 0.06}, "(+1/0)": {"r²SCAN": -0.41, "HSE06": -0.7, "DD-PBE0": -1.16, "HISS": -0.98, "HSE06, relaxed": -0.72}}, "correlation_energy_U_there,_the_second_electron's_level_less_the_first's_eV": {"r²SCAN": -0.61, "HSE06": -0.78, "DD-PBE0": -0.76, "HISS": -0.64, "HSE06, relaxed": -0.78}, "notes": ["At charge +2, the film doesn't go back once the defect is undone, but in r²SCAN stays 0.79 eV over where it began.", "In r²SCAN, the other charge is the stable one after that hop."], "note_on_the_runs": "A run of rough relaxations has up to four, with the time of all and the steps of the longest.", "run_times": ["rough r²SCAN relaxations of a search, in our DFT code, 35 runs (173 to 174 atoms): 87 to 2,603 s each on 4 vCPUs (AMD EPYC, Intel Xeon).", "relaxations with a learned potential, and not DFT, 2 runs (173 atoms): 5 to 6 s each on one shared H100.", "r²SCAN relaxation and single point, in our DFT code, 6 runs (173 to 174 atoms): 180 to 831 s each on 8 vCPUs (AMD EPYC, Intel Xeon).", "single points in HSE06, DD-PBE0, HISS, with the search for lower states, in our DFT code, 4 runs (173 atoms): 41 to 117 s each on one H100.", "HSE06 relaxation and single point, in our DFT code, 4 runs (173 atoms): 24 to 53 s each on one H100.", "the molecule O₂ in each method, in our DFT code (2 atoms): 68 s on one H200.", "r²SCAN force constants by finite differences, in our DFT code (174 atoms): 419 s on 8 vCPUs (Intel Xeon).", "single points in HSE06, DD-PBE0, HISS, with the search for lower states, in our DFT code (174 atoms): 748 s on 16 vCPUs (AMD EPYC).", "HSE06 relaxation and single point, in our DFT code (174 atoms): 477 s on 16 vCPUs (AMD EPYC).", "single points in r²SCAN, HSE06, DD-PBE0, HISS, with the search for lower states, in our DFT code (174 atoms): 3,505 s on 32 vCPUs (Intel Xeon).", "single points in HSE06, with the search for lower states, in our DFT code (174 atoms): 40 s on one H100."]}